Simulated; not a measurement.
{"formula": "CaSi2O5", "space_group": "P-1", "property": "Raman spectrum", "method": {"name": "harmonic modes at Γ, from force constants, Born charges and Raman tensors by perturbation theory in r²SCAN, with Placzek's formula for a powder's areas at 532 nm and 300 K, off resonance", "program": "The DFT code, with our own scripts for the modes, their symmetries and their areas", "known_error": "In our tests on 40 insulators, half of 110 measured Raman lines were met within 1.4%, and nine in ten within 7%; the line of largest area was the one that is measured strongest in 8 of 10 crystals (whose spectra we took from memory), and no efficiency was set against a measured one."}, "notes": ["Strongest means of largest area. Widths aren't calculated, and a narrow line may stand taller.", "Only a few kinds of bond are examined in naming a mode's motion, so it may also stretch others.", "The remaining notes are on the crystal's structure and ground state.", "The measured crystal that matches it was made under high pressure, and may be only metastable at normal pressure.", "The gap in r²SCAN is typically 20 to 30% too narrow, by our tests."], "caution": "Some of these results are doubtful; see the notes after them.", "values": {"lines_allowed_by_symmetry": 45, "strongest_line_cm-1": 651, "strongest_line_percent_of_area": 8, "strongest_line_efficiency_1e-9_per_cm_per_sr": 7.9, "total_efficiency_1e-9_per_cm_per_sr": 96, "lines": [{"frequency_cm-1": 132, "symmetry": "Ag", "area_percent_of_strongest": 10, "kinetic_energy_and_motion": "Ca 74%, O 22%"}, {"frequency_cm-1": 141, "symmetry": "Ag", "area_percent_of_strongest": 42, "kinetic_energy_and_motion": "Ca 66%, O 22%"}, {"frequency_cm-1": 165, "symmetry": "Ag", "area_percent_of_strongest": 17, "kinetic_energy_and_motion": "O 59%, Ca 27%"}, {"frequency_cm-1": 173, "symmetry": "Ag", "area_percent_of_strongest": 36, "kinetic_energy_and_motion": "O 61%, Si 23%, Ca 16%"}, {"frequency_cm-1": 185, "symmetry": "Ag", "area_percent_of_strongest": 8, "kinetic_energy_and_motion": "O 51%, Ca 35%"}, {"frequency_cm-1": 201, "symmetry": "Ag", "area_percent_of_strongest": 9, "kinetic_energy_and_motion": "Ca 65%, O 19%, Si 15%"}, {"frequency_cm-1": 213, "symmetry": "Ag", "area_percent_of_strongest": 24, "kinetic_energy_and_motion": "O 69%, Si 20%"}, {"frequency_cm-1": 226, "symmetry": "Ag", "area_percent_of_strongest": 28, "kinetic_energy_and_motion": "Ca 46%, O 43%"}, {"frequency_cm-1": 232, "symmetry": "Ag", "area_percent_of_strongest": 4, "kinetic_energy_and_motion": "Ca 51%, O 40%"}, {"frequency_cm-1": 249, "symmetry": "Ag", "area_percent_of_strongest": 14, "kinetic_energy_and_motion": "Ca 67%, O 29%"}, {"frequency_cm-1": 265, "symmetry": "Ag", "area_percent_of_strongest": 80, "kinetic_energy_and_motion": "O 69%, Ca 26%"}, {"frequency_cm-1": 278, "symmetry": "Ag", "area_percent_of_strongest": 17, "kinetic_energy_and_motion": "O 56%, Ca 23%, Si 21%"}, {"frequency_cm-1": 292, "symmetry": "Ag", "area_percent_of_strongest": 17, "kinetic_energy_and_motion": "O 61%, Si 21%, Ca 18%"}, {"frequency_cm-1": 326, "symmetry": "Ag", "area_percent_of_strongest": 8, "kinetic_energy_and_motion": "O 57%, Ca 24%, Si 19%"}, {"frequency_cm-1": 341, "symmetry": "Ag", "area_percent_of_strongest": 80, "kinetic_energy_and_motion": "O 84%"}, {"frequency_cm-1": 358, "symmetry": "Ag", "area_percent_of_strongest": 6, "kinetic_energy_and_motion": "O 66%, Si 30%"}, {"frequency_cm-1": 362, "symmetry": "Ag", "area_percent_of_strongest": 35, "kinetic_energy_and_motion": "O 72%, Si 15%"}, {"frequency_cm-1": 380, "symmetry": "Ag", "area_percent_of_strongest": 10, "kinetic_energy_and_motion": "O 81%, Si 16%"}, {"frequency_cm-1": 387, "symmetry": "Ag", "area_percent_of_strongest": 47, "kinetic_energy_and_motion": "O 89%"}, {"frequency_cm-1": 393, "symmetry": "Ag", "area_percent_of_strongest": 25, "kinetic_energy_and_motion": "O 89%"}, {"frequency_cm-1": 406, "symmetry": "Ag", "area_percent_of_strongest": 13, "kinetic_energy_and_motion": "O 66%, Si 31%"}, {"frequency_cm-1": 426, "symmetry": "Ag", "area_percent_of_strongest": 6, "kinetic_energy_and_motion": "O 80%, Si 18%"}, {"frequency_cm-1": 440, "symmetry": "Ag", "area_percent_of_strongest": 55, "kinetic_energy_and_motion": "O 78%, Si 19%"}, {"frequency_cm-1": 461, "symmetry": "Ag", "area_percent_of_strongest": 27, "kinetic_energy_and_motion": "O 76%, Si 23%"}, {"frequency_cm-1": 465, "symmetry": "Ag", "area_percent_of_strongest": 71, "kinetic_energy_and_motion": "O 78%, Si 22%"}, {"frequency_cm-1": 493, "symmetry": "Ag", "area_percent_of_strongest": 4, "kinetic_energy_and_motion": "O 86%"}, {"frequency_cm-1": 503, "symmetry": "Ag", "area_percent_of_strongest": 23, "kinetic_energy_and_motion": "O 80%, Si 20%"}, {"frequency_cm-1": 546, "symmetry": "Ag", "area_percent_of_strongest": 10, "kinetic_energy_and_motion": "O 85%, Si 15%"}, {"frequency_cm-1": 569, "symmetry": "Ag", "area_percent_of_strongest": 5, "kinetic_energy_and_motion": "O 77%, Si 21%"}, {"frequency_cm-1": 576, "symmetry": "Ag", "area_percent_of_strongest": 16, "kinetic_energy_and_motion": "O 89%"}, {"frequency_cm-1": 600, "symmetry": "Ag", "area_percent_of_strongest": 3, "kinetic_energy_and_motion": "O 61%, Si 39%"}, {"frequency_cm-1": 623, "symmetry": "Ag", "area_percent_of_strongest": 1, "kinetic_energy_and_motion": "O 81%, Si 17%"}, {"frequency_cm-1": 638, "symmetry": "Ag", "area_percent_of_strongest": 53, "kinetic_energy_and_motion": "O 84%"}, {"frequency_cm-1": 651, "symmetry": "Ag", "area_percent_of_strongest": 100, "kinetic_energy_and_motion": "O 52%, Si 47%"}, {"frequency_cm-1": 663, "symmetry": "Ag", "area_percent_of_strongest": 7, "kinetic_energy_and_motion": "O 64%, Si 35%; stretches Si–O"}, {"frequency_cm-1": 779, "symmetry": "Ag", "area_percent_of_strongest": 7, "kinetic_energy_and_motion": "O 79%, Si 21%; stretches Si–O"}, {"frequency_cm-1": 856, "symmetry": "Ag", "area_percent_of_strongest": 3, "kinetic_energy_and_motion": "O 65%, Si 35%; stretches Si–O"}, {"frequency_cm-1": 895, "symmetry": "Ag", "area_percent_of_strongest": 42, "kinetic_energy_and_motion": "O 69%, Si 30%; stretches Si–O"}, {"frequency_cm-1": 909, "symmetry": "Ag", "area_percent_of_strongest": 67, "kinetic_energy_and_motion": "O 81%, Si 19%; stretches Si–O"}, {"frequency_cm-1": 914, "symmetry": "Ag", "area_percent_of_strongest": 59, "kinetic_energy_and_motion": "O 80%, Si 20%; stretches Si–O"}, {"frequency_cm-1": 943, "symmetry": "Ag", "area_percent_of_strongest": 6, "kinetic_energy_and_motion": "O 62%, Si 37%; stretches Si–O"}, {"frequency_cm-1": 972, "symmetry": "Ag", "area_percent_of_strongest": 95, "kinetic_energy_and_motion": "O 80%, Si 20%; stretches Si–O"}, {"frequency_cm-1": 994, "symmetry": "Ag", "area_percent_of_strongest": 12, "kinetic_energy_and_motion": "O 64%, Si 36%; stretches Si–O"}, {"frequency_cm-1": 1039, "symmetry": "Ag", "area_percent_of_strongest": 9, "kinetic_energy_and_motion": "O 76%, Si 24%; stretches Si–O"}, {"frequency_cm-1": 1067, "symmetry": "Ag", "area_percent_of_strongest": 4, "kinetic_energy_and_motion": "O 68%, Si 31%; stretches Si–O"}], "optical_modes_by_where_symmetry_allows_them": {"Raman": "45Ag", "infrared": "48Au"}, "mean_electronic_permittivity": 3.05}, "structure": {"cell": {"a": 6.52, "b": 7.243, "c": 7.55, "alpha": 69.52, "beta": 81.62, "gamma": 84.79}, "sites": [["Ca", "2i", 0.113, 0.5291, 0.2134], ["Ca", "2i", 0.318, 0.9587, 0.3202], ["Si", "1a", 0, 0, 0], ["Si", "1h", 0.5, 0.5, 0.5], ["Si", "2i", 0.1581, 0.1841, 0.5785], ["Si", "2i", 0.3, 0.7468, 0.778], ["Si", "2i", 0.3739, 0.3015, 0.93], ["O", "2i", 0.025, 0.8477, 0.2417], ["O", "2i", 0.0696, 0.199, 0.387], ["O", "2i", 0.1204, 0.8054, 0.9339], ["O", "2i", 0.2167, 0.496, 0.9002], ["O", "2i", 0.2496, 0.3998, 0.5386], ["O", "2i", 0.2537, 0.1002, 0.9853], ["O", "2i", 0.3263, 0.9985, 0.6338], ["O", "2i", 0.3846, 0.6893, 0.5809], ["O", "2i", 0.4499, 0.6573, 0.2554], ["O", "2i", 0.4779, 0.2761, 0.1231]], "relaxed_in": "r²SCAN", "starting_structure": "a measured one from the Crystallography Open Database"}, "ground_state": {"method": "r²SCAN", "program": "dft", "energy_above_hull_meV_per_atom": 62, "magnetic_order": "none"}, "notes_on_the_results": {"notes": ["The line at 972 cm⁻¹ is 95% as strong as the strongest, so a small error could make them change places.", "In the vibration at 651 cm⁻¹, with the largest move of an atom taken as 0.1 Å, the first-order changes of length include −0.04 to +0.13 Å for Si–O (1.60 to 1.86 Å long, and changing most at 1.69) and −0.08 to +0.03 Å for Ca–O (2.30 to 2.56 Å long, and changing most at 2.34).", "For the three strongest lines, the sites with at least 15% of the kinetic energy are: Si4 (28%) and Si5 (17%) in the Ag line at 651 cm⁻¹; O10 (35%) and O6 (16%) in the Ag line at 972 cm⁻¹; O6 (18%) and O10 (15%) in the Ag line at 341 cm⁻¹. An element's sites are numbered in the structure's order.", "A separate calculation of its harmonic spectrum, by frozen waves, found no imaginary mode at its own wavevectors."]}, "run_times": {"this_property": ["r²SCAN DFPT Γ-point phonons, permittivity and Born charges with their ground state (32 atoms, 36 k-points, further k-points of its own for the field's response): 86 s on 16 vCPUs (AMD EPYC).", "r²SCAN DFPT Raman tensors and χ⁽²⁾ with their ground state (32 atoms, 18 k-points, 36-point k-mesh for the density and further k-points of its own for the field's response): 1.7 min on 16 vCPUs (AMD EPYC).", "Together these used 50 vCPU-minutes."]}}